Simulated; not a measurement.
{"material": "amorphous SiO₂/largely crystalline HfO₂ with an oxide layer of 75% Mg and 25% Ba", "family": "dipole layers between amorphous silica and largely crystalline hafnia", "design": {"dopant": "Mg", "codopant": "Ba", "share": 25}, "added_cations_1e14_per_cm2": {"Ba": 1.81, "Mg": 5.44}, "method": "Learned potentials made this structure. NEP89 quenched the two films, and PET-MAD relaxed them, and then, with every mass set to 25 u, melted the middle of the stack at 5000 K, held it at 3200 K for 4.5 ps, cooled it to 1400 K in 9 ps and then to 100 K, and relaxed it. r²SCAN at 500 eV (PAW, Γ point, dipole correction) then relaxed it for up to 12 steps, towards 0.12 eV/Å. Atoms tagged 0 stayed where the potentials put them, and those tagged 2 moved as one body. The undoped stacks' and crystalline oxides' values were calculated beforehand in the DFT code, with the same PAW files. A threshold shift is the vacuum step of a blank, which is the same stack with a layer of HfO₂, less this stack's.", "check_against_measurements": "This method missed its check: for six elements, differences between mean shifts were 0.32 V off, where 0.25 was allowed and predicting no change gives 0.44. That supports a large change's direction, and not its size. The other quantities are unchecked. No measured shift was compared for Ba.", "limits": "There is no silicon channel, gate metal or fixed charge, and the layer was put at the interface by hand. The potentials have no explicit long-range electrostatics. PET-MAD's energies favour large dipoles more than r²SCAN's do, so it probably exaggerates differences between layers. The slab's free faces can set its gap. The melt's height is fixed by an assumed volume for each oxide, which the added thickness mostly repeats.", "note": "This is one small glass. Its step scatters from glass to glass by 0.6 to 1.2 V, depending on the layer, so only the mean of many is a prediction. A state's shares are as the DFT code divides it among the atoms, and another division would give other shares.", "zero_of_the_shifts": "The blank only adds HfO₂ to HfO₂, which should shift nothing, yet its vacuum step lies 0.26 ± 0.05 V from that of the stack with no layer, for an unknown cause. So the zero of these shifts is unsure by about that much, and those from the blank were mostly more negative than the measured ones.", "threshold_shift_of_all_cells_V": {"mean": -0.705, "standard_error": 0.079, "cells": 128, "mean_from_the_stack_with_no_layer": -0.441}, "r2SCAN": {"vacuum_step_hafnia_less_silica_eV": -1.071, "slab_gap_eV": 4.42, "highest_filled_state_shares": {"O": 0.94, "Si": 0.0, "Hf": 0.04, "Ba": 0.01, "Mg": 0.01}, "lowest_empty_state_shares": {"O": 0.39, "Si": 0.0, "Hf": 0.61, "Ba": 0.0, "Mg": 0.0}, "threshold_shift_V": -0.784, "largest_force_left_eV_per_angstrom": 0.117, "dopants": {"Ba": {"effective_coordination_number": 6.62, "oxygen_bond_angstrom": 2.722, "share_of_its_oxygens_on_Si": 0.36, "share_of_its_oxygens_on_Hf": 0.71}, "Mg": {"effective_coordination_number": 4.35, "oxygen_bond_angstrom": 2.05, "share_of_its_oxygens_on_Si": 0.5, "share_of_its_oxygens_on_Hf": 0.64}}, "Si_O_Si_bridges": 42, "oxygens_on_one_Si": 12, "O_O_bonds": 0}, "structure_from_the_learned_potentials": {"cell_angstrom": [10.5, 10.5, 28.0], "elements": "O O O O O O O O O O Si O O Si O Si O Si Si Si O O Si O Si Si O O O O O O O O O Si Si Si Si O O O O Si Si Si Si O O O O O O Si O Si Si Si O Si Si O O O Si O O O O O O O Hf O O Hf O O O Hf Hf O Hf O Hf Hf Hf Hf O Hf O O Hf O O O Hf Hf Hf O O O O O O O O O O O O Hf Hf O Hf Hf O O O Hf O O Hf O O O O O Hf O O O O O O Hf O O Hf O O O O Hf O Ba O Mg O Mg Mg Mg O O O O Mg O Ba Mg", "tags": "0000001010011001100101110011100000010111111100110101001010111010101111111112112222111122112121221122222111122212112212111111212121221221221122221111111111111111", "positions_angstrom": [[5.554, 1.892, 6.066], [6.562, 4.452, 5.558], [10.26, 9.547, 7.503], [0.335, 1.472, 8.622], [4.855, 10.169, 7.43], [3.696, 0.195, 5.09], [9.873, 3.584, 12.44], [0.95, 10.071, 5.176], [3.438, 9.563, 9.492], [6.982, 8.707, 7.531], [5.445, 3.518, 6.36], [2.928, 8.229, 13.566], [4.631, 0.616, 11.34], [2.313, 3.588, 5.994], [0.058, 5.784, 7.769], [3.319, 7.928, 9.304], [2.797, 1.158, 14.505], [0.138, 5.9, 6.154], [1.889, 1.726, 8.226], [3.852, 7.586, 12.384], [4.656, 7.613, 8.335], [2.057, 7.268, 8.573], [0.45, 4.847, 15.368], [8.136, 3.964, 9.607], [2.177, 0.62, 5.55], [10.296, 10.442, 8.832], [9.453, 4.862, 14.58], [2.179, 0.106, 11.706], [7.309, 2.758, 11.898], [8.821, 9.131, 5.473], [3.919, 3.954, 5.902], [5.776, 3.847, 7.95], [0.394, 7.495, 5.804], [2.238, 0.575, 7.158], [6.264, 9.827, 5.29], [5.638, 10.189, 12.262], [7.304, 8.705, 5.918], [3.272, 0.333, 10.494], [0.973, 6.122, 9.109], [0.042, 4.55, 16.897], [8.733, 10.382, 9.408], [6.155, 5.004, 10.236], [3.257, 7.507, 10.857], [1.739, 2.295, 14.008], [7.601, 5.665, 6.0], [6.919, 4.729, 8.754], [7.732, 9.584, 10.406], [5.164, 8.626, 12.325], [7.612, 5.646, 7.622], [1.702, 5.04, 10.021], [9.173, 5.46, 5.553], [0.351, 8.649, 12.206], [2.057, 3.175, 7.541], [10.387, 9.056, 5.96], [0.714, 9.669, 9.894], [5.102, 0.3, 5.946], [9.87, 7.537, 11.401], [5.566, 8.991, 8.296], [1.412, 3.532, 15.076], [0.678, 10.082, 11.463], [7.358, 4.154, 11.072], [7.103, 7.134, 5.463], [10.045, 6.441, 12.615], [1.957, 2.213, 5.127], [9.314, 4.999, 12.943], [1.336, 4.87, 5.644], [6.248, 9.329, 9.753], [8.469, 8.266, 11.049], [2.644, 3.06, 12.832], [10.394, 6.933, 10.043], [2.83, 1.582, 9.557], [7.207, 10.385, 11.764], [4.625, 2.902, 17.09], [3.029, 9.611, 17.167], [1.264, 9.842, 18.924], [1.293, 7.32, 21.378], [5.972, 4.192, 17.854], [8.296, 7.23, 19.189], [8.293, 5.954, 22.854], [10.043, 4.654, 22.483], [4.796, 2.07, 21.381], [4.796, 5.951, 22.85], [10.134, 5.7, 18.714], [8.24, 1.461, 19.131], [8.942, 1.798, 12.821], [8.322, 8.133, 17.186], [6.541, 9.903, 22.48], [6.546, 4.658, 22.481], [10.362, 1.675, 17.021], [6.379, 0.606, 18.806], [6.542, 8.431, 21.088], [1.268, 4.596, 19.079], [1.292, 2.069, 21.382], [1.276, 7.152, 19.19], [1.292, 8.76, 22.903], [8.291, 0.701, 22.857], [4.772, 8.398, 17.569], [10.161, 0.693, 18.733], [10.041, 9.905, 22.481], [3.044, 3.18, 21.096], [10.044, 3.181, 21.095], [8.29, 8.76, 22.9], [4.797, 3.511, 22.907], [4.738, 9.784, 19.027], [1.306, 1.84, 19.295], [4.795, 6.845, 19.19], [3.281, 4.413, 17.414], [4.79, 0.701, 22.853], [10.043, 8.43, 21.091], [3.043, 8.432, 21.091], [6.185, 1.361, 16.857], [8.293, 7.319, 21.376], [2.869, 5.799, 18.787], [9.941, 0.555, 11.675], [4.792, 7.319, 21.376], [3.044, 4.654, 22.483], [8.43, 4.683, 18.707], [1.294, 5.95, 22.851], [5.03, 9.119, 15.658], [6.703, 5.763, 18.777], [6.505, 6.982, 17.144], [2.949, 1.797, 17.267], [1.214, 8.491, 17.428], [3.019, 7.173, 17.25], [8.294, 3.512, 22.907], [9.692, 9.625, 17.524], [10.04, 5.902, 20.895], [5.598, 0.434, 13.71], [8.293, 2.068, 21.383], [4.8, 1.87, 19.185], [1.293, 3.508, 22.91], [3.036, 0.653, 20.896], [4.885, 3.257, 15.175], [3.043, 5.904, 20.896], [10.039, 0.652, 20.898], [2.979, 0.492, 18.747], [4.793, 8.759, 22.904], [6.54, 0.653, 20.896], [6.659, 10.33, 15.467], [6.835, 9.531, 17.617], [1.29, 0.7, 22.855], [6.545, 5.903, 20.893], [6.546, 3.182, 21.094], [3.042, 9.906, 22.481], [3.961, 5.981, 12.631], [8.205, 3.199, 16.602], [8.06, 8.94, 15.358], [10.17, 0.319, 15.518], [0.291, 1.529, 13.923], [2.754, 4.677, 11.603], [1.406, 3.097, 17.608], [1.028, 7.816, 14.023], [8.263, 1.102, 14.605], [1.278, 6.126, 14.924], [0.996, 9.204, 15.457], [7.887, 5.238, 12.201], [4.362, 2.072, 13.729], [10.089, 7.095, 17.158], [3.951, 5.705, 15.151], [3.046, 9.773, 15.097]]}, "structure_after_r2SCAN": {"cell_angstrom": [10.5, 10.5, 28.0], "elements": "O O O O O O O O O O Si O O Si O Si O Si Si Si O O Si O Si Si O O O O O O O O O Si Si Si Si O O O O Si Si Si Si O O O O O O Si O Si Si Si O Si Si O O O Si O O O O O O O Hf O O Hf O O O Hf Hf O Hf O Hf Hf Hf Hf O Hf O O Hf O O O Hf Hf Hf O O O O O O O O O O O O Hf Hf O Hf Hf O O O Hf O O Hf O O O O O Hf O O O O O O Hf O O Hf O O O O Hf O Ba O Mg O Mg Mg Mg O O O O Mg O Ba Mg", "tags": "0000001010011001100101110011100000010111111100110101001010111010101111111112112222111122112121221122222111122212112212111111212121221221221122221111111111111111", "positions_angstrom": [[5.554, 1.892, 6.066], [6.562, 4.452, 5.558], [10.26, 9.547, 7.503], [0.335, 1.472, 8.622], [4.855, 10.169, 7.43], [3.696, 0.195, 5.09], [9.827, 3.677, 12.279], [0.95, 10.071, 5.176], [3.46, 9.61, 9.448], [6.982, 8.707, 7.531], [5.445, 3.518, 6.36], [2.964, 8.384, 13.497], [4.676, 0.723, 11.223], [2.313, 3.588, 5.994], [0.058, 5.784, 7.769], [3.304, 7.978, 9.262], [2.85, 1.359, 14.385], [0.138, 5.9, 6.154], [1.889, 1.726, 8.226], [3.875, 7.728, 12.319], [4.656, 7.613, 8.335], [2.053, 7.334, 8.503], [0.498, 5.021, 15.236], [8.126, 3.994, 9.626], [2.177, 0.62, 5.55], [10.296, 10.442, 8.832], [9.497, 4.967, 14.463], [2.222, 0.145, 11.67], [7.248, 2.817, 11.892], [8.821, 9.131, 5.473], [3.919, 3.954, 5.902], [5.776, 3.847, 7.95], [0.394, 7.495, 5.804], [2.238, 0.575, 7.158], [6.264, 9.827, 5.29], [5.658, 10.329, 12.186], [7.304, 8.705, 5.918], [3.298, 0.381, 10.448], [0.979, 6.197, 9.073], [0.067, 4.808, 16.772], [8.736, 10.411, 9.382], [6.13, 5.043, 10.207], [3.202, 7.6, 10.825], [1.775, 2.477, 13.892], [7.601, 5.665, 6.0], [6.919, 4.729, 8.754], [7.733, 9.625, 10.379], [5.178, 8.77, 12.244], [7.612, 5.646, 7.622], [1.727, 5.143, 9.989], [9.173, 5.46, 5.553], [0.355, 8.713, 12.168], [2.057, 3.175, 7.541], [10.387, 9.056, 5.96], [0.747, 9.689, 9.874], [5.102, 0.3, 5.946], [9.884, 7.614, 11.332], [5.566, 8.991, 8.296], [1.439, 3.698, 14.969], [0.712, 10.141, 11.43], [7.316, 4.211, 11.075], [7.103, 7.134, 5.463], [10.044, 6.476, 12.476], [1.957, 2.213, 5.127], [9.295, 5.076, 12.839], [1.336, 4.87, 5.644], [6.254, 9.357, 9.736], [8.463, 8.314, 11.024], [2.66, 3.232, 12.709], [10.402, 7.053, 9.957], [2.841, 1.627, 9.533], [7.236, 10.473, 11.712], [4.614, 3.17, 16.945], [3.02, 9.881, 17.06], [1.235, 10.141, 18.78], [1.272, 7.627, 21.218], [5.954, 4.492, 17.677], [8.278, 7.511, 19.03], [8.271, 6.262, 22.694], [10.022, 4.962, 22.323], [4.774, 2.378, 21.221], [4.774, 6.259, 22.69], [10.123, 5.98, 18.558], [8.222, 1.759, 18.962], [8.958, 1.891, 12.727], [8.313, 8.39, 17.033], [6.52, 10.211, 22.32], [6.524, 4.966, 22.321], [10.367, 1.96, 16.88], [6.367, 0.898, 18.653], [6.52, 8.738, 20.928], [1.257, 4.893, 18.963], [1.271, 2.376, 21.222], [1.255, 7.448, 19.031], [1.27, 9.067, 22.743], [8.27, 1.009, 22.697], [4.758, 8.676, 17.46], [10.139, 0.983, 18.578], [10.02, 10.213, 22.321], [3.023, 3.488, 20.936], [10.022, 3.488, 20.935], [8.269, 9.068, 22.74], [4.775, 3.818, 22.747], [4.736, 10.084, 18.895], [1.286, 2.135, 19.139], [4.774, 7.14, 19.039], [3.275, 4.685, 17.29], [4.768, 1.009, 22.693], [10.022, 8.738, 20.931], [3.022, 8.74, 20.931], [6.16, 1.625, 16.706], [8.271, 7.626, 21.216], [2.849, 6.088, 18.636], [9.98, 0.618, 11.62], [4.771, 7.627, 21.216], [3.023, 4.962, 22.323], [8.416, 4.974, 18.532], [1.272, 6.258, 22.691], [5.015, 9.352, 15.543], [6.69, 6.041, 18.626], [6.48, 7.256, 17.002], [2.942, 2.066, 17.115], [1.201, 8.771, 17.305], [3.002, 7.45, 17.099], [8.272, 3.819, 22.747], [9.672, 9.913, 17.347], [10.019, 6.21, 20.735], [5.606, 0.621, 13.605], [8.272, 2.376, 21.223], [4.788, 2.172, 19.024], [1.271, 3.816, 22.75], [3.014, 0.96, 20.736], [4.9, 3.52, 15.036], [3.022, 6.211, 20.736], [10.017, 0.96, 20.738], [2.962, 0.781, 18.605], [4.771, 9.067, 22.744], [6.519, 0.961, 20.736], [6.657, 10.546, 15.356], [6.852, 9.81, 17.487], [1.269, 1.008, 22.695], [6.523, 6.211, 20.733], [6.524, 3.489, 20.934], [3.02, 10.214, 22.321], [4.045, 6.136, 12.578], [8.195, 3.453, 16.456], [7.988, 9.107, 15.196], [10.206, 0.564, 15.419], [0.327, 1.712, 13.799], [2.804, 4.857, 11.557], [1.417, 3.376, 17.485], [1.083, 7.998, 13.968], [8.295, 1.28, 14.528], [1.331, 6.288, 14.778], [1.019, 9.44, 15.322], [7.817, 5.303, 12.205], [4.404, 2.305, 13.612], [10.083, 7.368, 16.992], [4.117, 6.02, 15.097], [3.065, 9.988, 14.982]]}, "run_times": ["melt and quench of 2 cells with the learned potential PET-MAD, 64 runs (160 atoms): 1,922 to 4,741 s each on 4 vCPUs (AMD EPYC, Intel Xeon).", "r²SCAN relaxation, 128 runs (160 atoms): 96 to 1,049 s each on 16 vCPUs (AMD EPYC, Intel Xeon).", "HSE06 single point, 4 runs (160 atoms): 416 to 700 s each on 16 vCPUs (AMD EPYC, Intel Xeon)."]}